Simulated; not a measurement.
{"fragment": "SiHCl2", "formula": "SiHCl2", "covered_by": "CH3*, 12 in the cell, or 7.8 a nm²", "face": "NbSi₂(10-12)", "about": "Part of a network of reactions for the thermal atomic layer deposition of NbSi2 on itself. The slab was cut from the crystal at rev-vdW-DF2's lattice (a = 4.810, c = 6.607 Å), and is 7.6 Å thick, with its lowest 52% of atoms held and Si outermost. In rev-vdW-DF2 it had the lowest surface energy, by only 1 to 3%, of 24 endings of 6 low-index faces that aren't polar, each in its smallest cell, at chemical potentials midway between those of the film's equilibria with its two neighbouring solids. In rev-vdW-DF2's tests of this slab with Cl, CO and an adatom, a finer k-mesh than the energies' moved an energy of adsorption by up to 0.006 eV (0.5%), a wider cell (where the site was the same) by 0.01 eV (1.0%), and more held layers by 0.03 eV (2.5%), where the percentages are of those energies' mean size.", "method": "Plane-wave PAW DFT in our DFT code. rev-vdW-DF2 made the structures and vibrations, from starts that learned potentials proposed, and r²SCAN+rVV10, optB88-vdW and RPBE are single points on those structures. optB88-vdW is close kin to rev-vdW-DF2, so their agreement shows little. RPBE has no dispersion, so it binds large fragments too weakly, to the slab and to each other. A star marks what is adsorbed. Energies are electronic, with no zero-point energy unless they say so. PET-MAD ran with D3 dispersion. The slab is Nb27Si60, with its lowest 45 atoms held, in a cell of 1.53 nm² by 25 Å, with a dipole correction. Its k-mesh is 2×2 shifted for structures and 3×3 shifted for energies, which are extrapolated from a Gaussian smearing of 0.2 eV. Each energy had a search for lower electronic states. rev-vdW-DF2's also tested for a magnet, and the other methods have spin only where it found one. In a bond or a structure the slab's atoms are marked (s) and the layer's (l), and z is from the slab's highest atom under the layer alone. Atoms count as bonded within 1.22 times the sum of their covalent radii plus 0.1 Å, and hollows of different stacking aren't told apart. Wavenumbers are with the slab held still, so by the reduced mass the stretch of a bond to one of its atoms is too low, by up to about half where that atom is much the lighter. The layer is held still too, so the stretch of a heavy atom's bond to one of its light atoms can be several times too low. The layer's copies are spectators, and whatever the equation names is added to them. Every structure has that same count, which stay whole on the slab but are arranged anew, and its energy is taken against the layer alone, as its own search arranged it, which needn't be the lowest way. What is added can squeeze the spectators into the rest of a small cell, which can cost more than on a wide face at this coverage. Only a metal atom that is added, bare or in a complex, may bond to spectators, and not if one of its ligands is their like. Any other bond to one counts as another species, and so as another step. Whether such a layer would form, or last at a process's temperature, isn't tested here.", "the_layer_alone_in_rev-vdW-DF2": {"copies_by_their_bonds": {"C to 1 Si": 6, "C to 1 Nb and 1 Si; H to 1 Nb": 5, "C to 1 Nb": 1}, "it_rebuilds_the_face": "It moves atoms of the slab by up to about 1.5 Å."}, "known_errors": ["Against 9 binding energies of H, O and small molecules on Ru, Rh and Ir, derived from measurements, the mean absolute error was 0.33 eV (29% of the mean size) in rev-vdW-DF2, 0.49 (43%) in r²SCAN+rVV10, 0.33 (29%) in optB88-vdW and 0.29 (25%) in RPBE. In rev-vdW-DF2, all of them were too strong. RPBE's error is mostly that of NH₃ and two alkanes, which it binds too weakly or not at all. In rev-vdW-DF2, 7 differences between them of over 0.2 eV (0.61 on average) were 25% off, and 100% had the right sign. So rev-vdW-DF2 missed our pass mark (0.2 eV and 25%, with differences under 50% off and 85% right in sign). Trends between faces are barely tested. No measured case had a halogen, a precursor or a large ligand, or was on Mo or a compound.", "That check is of clean faces. Among spectators only two values were checked, water's binding among O on Ru and CO's barrier to burning among O on Rh (with 0.44 of a layer, against the measured 0.5), and the mean absolute error was 0.18 eV (20% of the mean size) in rev-vdW-DF2, 0.33 (37%) in r²SCAN+rVV10, 0.18 (21%) in optB88-vdW and 0.27 (30%) in RPBE. These are too few for a pass.", "A lower arrangement may exist. A fragment that is no step's reactant has seldom had such a start.", "Of 161 random states and tops on covered faces, a search twice as long from another seed found one lower by over 0.1 eV for 29 (18%), by 1.12 eV at most, and only a higher one for 25. It found one for 1 of the 2 that had none.", "In 14 random cases with no spin in the narrower cells, VASP's r²SCAN+rVV10 gave the saddles' heights over their two ends within 0.008 eV of this program's on average (1.0% of their mean size), and 0.04 eV at worst."], "search": "The learned potential PET-MAD relaxed 118 starts, and then 96 changes to the lowest. Some were set aside, as it broke up (12 starts); two spectators came within bonding distance (7 starts); one of the slab's atoms left its site (4 starts). Another learned potential relaxed the lowest again. DFT relaxed 4 of the proposed structures.", "reaction": "2 HCl(g) + SiH4(g) → SiHCl2* + 2.5 H2(g)", "its_energy_eV": {"covered": {"rev-vdW-DF2": -1.83, "r²SCAN+rVV10": -1.73, "optB88-vdW": -1.93, "RPBE": -0.63, "range": "1.30 eV, 85% of their mean size (0.20 eV without RPBE)", "signs": "agree"}, "clean": {"rev-vdW-DF2": -2.49, "r²SCAN+rVV10": -2.58, "optB88-vdW": -2.51, "RPBE": -1.56}}, "rise_from_the_clean_face_eV": {"rev-vdW-DF2": 0.66, "r²SCAN+rVV10": 0.85, "optB88-vdW": 0.58, "RPBE": 0.93, "range": "0.35 eV, 46% of their mean size (0.27 eV without RPBE)", "signs": "agree"}, "in_rev-vdW-DF2": {"bonded": "Si to 1 Nb", "bonded_on_the_clean_face": "Si to 1 Nb and 1 Si; H to 1 Nb", "bonds_to_the_slab_Å": {"Si2–Nb(s)": [2.74]}, "own_bonds_Å": {"Cl1–Si2": 2.14, "Si2–H3": 1.51, "Si2–Cl4": 2.17}, "bader_charge_e": -0.58, "bader_charges_e": {"Cl1": -0.75, "Si2": 1.56, "H3": -0.65, "Cl4": -0.74}, "work_function_eV": {"the_layer_alone": 3.68, "with_it": 4.41}, "wavenumbers_cm-1": "67 73 84 115 120 195 211 407 440 714 770 2017", "to_the_nearest_spectators_Å": ["Cl4–H(l) 2.49", "Cl4–H(l) 2.54", "Cl1–H(l) 2.54"], "structure_Å": "Cl1 0.00 0.00 2.70; Si2 1.44 -0.55 1.22; H3 1.45 -2.05 1.41; Cl4 3.20 -0.10 2.40; Nb(s) 1.23 0.08 -1.44; H(l) 4.10 -1.05 0.28; H(l) 3.64 2.10 1.21; H(l) -0.39 1.59 0.75"}, "notes_on_the_results": {"doubts": ["SiHCl2*, with the layer, moves an atom of the slab by about 2.07 Å, so it doesn't simply lie on the face as that was cut."]}, "run_times": ["a search for a fragment's layers with the learned potential PET-MAD (167 atoms): 6,294 s on 16 vCPUs (AMD EPYC).", "anneals by molecular dynamics, and relaxations with a learned potential, and not DFT (135 atoms): 96 s on one shared H100.", "relaxations with a learned potential, and not DFT, 2 runs (135 to 139 atoms): 2 s each on one shared H100.", "rev-vdW-DF2 relaxation of a slab in our DFT code, 9 runs (135 to 139 atoms): 145 to 368 s each on 16 vCPUs (AMD EPYC).", "rev-vdW-DF2 single point on a slab in our DFT code, with a search for lower electronic states, 3 runs (135 to 139 atoms): 59 to 356 s each on 16 vCPUs (AMD EPYC, Intel Xeon).", "a search for a fragment's poses with the learned potential PET-MAD (91 atoms): 457 s on 16 vCPUs (AMD EPYC).", "a search for a fragment's poses among spectators with the learned potential PET-MAD (139 atoms): 1,118 s on 16 vCPUs (AMD EPYC).", "r²SCAN+rVV10 single point on a slab in our DFT code, with a search for lower electronic states, 2 runs (135 to 139 atoms): 181 to 246 s each on 16 vCPUs (AMD EPYC).", "optB88-vdW single point on a slab in our DFT code, with a search for lower electronic states, 2 runs (135 to 139 atoms): 58 to 78 s each on 16 vCPUs (AMD EPYC).", "RPBE single point on a slab in our DFT code, with a search for lower electronic states, 2 runs (135 to 139 atoms): 46 to 64 s each on 16 vCPUs (AMD EPYC).", "rev-vdW-DF2 force constants of an adsorbate by finite differences in our DFT code (139 atoms): 336 s on 16 vCPUs (AMD EPYC)."]}